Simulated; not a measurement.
{"formula": "Sr2CeInS5", "space_group": "Cmc2_1", "property": "relaxed structure and formation energy", "method": {"name": "r²SCAN+rVV10", "program": "dft", "known_error": "On compounds with a large volume per atom in our tests, it missed measured formation enthalpies by 0.06 eV per atom and volumes by 1.7% on average. Its competing phases and elements may have used any of our builds. Put on one zero, their energies agreed within 0.13 meV per atom in nine of ten, but about one magnetic run in fifty ended in another state."}, "notes": ["A learned potential took the relaxation's first steps, and DFT finished it. No distortion of lower symmetry was looked for, except any that an order of spins or orbitals brings, so the crystal may be unstable against one.", "The hull is built from a list of measured and predicted phases of these elements, in the same method. Most of those were relaxed by a learned potential and then loosely by DFT, which in a few left the potential's cell as it was.", "A label such as Sr1 counts that element's sites, in the structure's order.", "Our list of phases has no other structure of this formula, so none was compared.", "r²SCAN leaves the 4f electron of trivalent Ce at the Fermi level, which can make an insulator a metal. A partly filled 4f shell has several states in r²SCAN, and a calculation can end in one that is up to 0.1 eV per atom above the lowest.", "Beside the open 4f shell of trivalent Ce, Eu or Yb, the gap in r²SCAN+rVV10 usually opens at the 4f levels, and was 4 to 8 times too narrow in our tests on five oxides.", "r²SCAN+rVV10 can choose the wrong magnetic order, or give one to a crystal that really has none.", "The moment on Ce is the spin alone, without the orbital moment, which opposes the spin and is usually larger."], "caution": "Some of these results are doubtful; see the notes after them.", "structure": {"cell": {"a": 4.105, "b": 17.385, "c": 12.589}, "sites": [["Sr", "4a", 0, 0.1111, 0], ["Sr", "4a", 0, 0.1344, 0.3834], ["Ce", "4a", 0, 0.213, 0.6767], ["In", "4a", 0, 0.4732, 0.2359], ["S", "4a", 0, 0.049, 0.6287], ["S", "4a", 0, 0.2853, 0.0232], ["S", "4a", 0, 0.3201, 0.3251], ["S", "4a", 0, 0.373, 0.6888], ["S", "4a", 0, 0.4922, 0.9211]], "relaxed_in": "r²SCAN+rVV10", "before_relaxation": {"source": "a calculated one from the Alexandria database", "space_group": "Cmc2_1", "cell": {"a": 4.14, "b": 17.488, "c": 12.712}, "sites": [["Sr", "4a", 0, 0.1126, 0], ["Sr", "4a", 0, 0.135, 0.3872], ["Ce", "4a", 0, 0.2124, 0.6797], ["In", "4a", 0, 0.4766, 0.2338], ["S", "4a", 0, 0.0502, 0.6283], ["S", "4a", 0, 0.2859, 0.0291], ["S", "4a", 0, 0.3159, 0.3258], ["S", "4a", 0, 0.3708, 0.6898], ["S", "4a", 0, 0.4934, 0.9209]]}}, "values": {"formation_energy_eV_per_atom": -1.984, "energy_above_hull_meV_per_atom": 23, "cohesive_energy_eV_per_atom": 4.9, "band_gap_eV": 0.34, "gap_is_direct": false, "least_direct_gap_eV": 0.42, "density_g_per_cm3": 4.37, "volume_Å3_per_atom": 24.95, "magnetic_order": "ferromagnetic", "kind_of_order_is_decided_in_this_method": false, "net_moment_μB_per_formula_unit": 1.0, "dimensions_of_bonding": 3, "is_polar": true, "nearest_neighbours_Å": {"In–S": 2.41, "Ce–S": 2.79, "Sr–S": 3.04}, "neighbours": {"Sr1 and Sr2": "8 S at 3.04 to 3.43 Å", "Ce": "6 S at 2.79 to 2.91 Å [CeS₆ octahedron, angles 82 to 100°]", "In": "5 S at 2.41 to 2.89 Å", "S1": "2 In at 2.49 Å (111° apart), 1 Ce at 2.91 Å and 2 Sr at 3.22 and 3.43 Å", "S2": "2 Ce at 2.82 Å and 3 Sr at 3.04 Å", "S3": "2 Ce at 2.83 Å, 1 In at 2.89 Å and 3 Sr (2 at 3.24 and 1 at 3.31 Å)", "S4": "1 In at 2.74 Å, 1 Ce at 2.79 Å and 4 Sr (2 at 3.15 and 2 at 3.20 Å)", "S5": "1 In at 2.41 Å and 4 Sr (2 at 3.05 and 2 at 3.08 Å)"}, "shortest_distances_of_other_pairs_Å": {"Ce–In": 3.9, "Sr–Ce": 3.94, "Sr–In": 3.94}, "lowest_mixture_of_other_formulas": [{"formula": "SrS", "space_group": "Fm-3m", "share_of_atoms": 0.37, "formation_energy_eV_per_atom": -2.489, "structure_is_from": "the Materials Project"}, {"formula": "Ce3InS6", "space_group": "Pnnm", "share_of_atoms": 0.37, "formation_energy_eV_per_atom": -2.023, "structure_is_by_analogy": true}, {"formula": "SrIn2S4", "space_group": "Fddd", "share_of_atoms": 0.259, "formation_energy_eV_per_atom": -1.296, "structure_is_from": "the Materials Project"}], "energy_above_that_mixture_meV_per_atom": 23}, "notes_on_the_results": {"notes": ["Another state ties with parallel spins, which are shown by convention.", "Through its 8 S, Sr1 shares faces with 3 Sr, edges with 3 Sr, 3 Ce and 4 In, and corners with 4 Sr and 3 Ce. Through its 8 S, Sr2 shares faces with 3 Sr and 1 Ce, edges with 3 Sr, 2 Ce and 2 In, and corners with 4 Sr, 2 Ce and 3 In. Through its 6 S, Ce shares a face with 1 Sr, edges with 5 Sr, 2 Ce and 2 In, and corners with 5 Sr and 1 In. Through its 5 S, In shares edges with 6 Sr and 2 Ce, and corners with 3 Sr, 1 Ce and 2 In (In–S–In 111°).", "The formation energy is relative to fcc Sr (ferromagnetic in r²SCAN+rVV10, unlike the real metal; the moments lower that metal by about 8 meV per Sr atom), fcc Ce, fcc In and orthorhombic S₈.", "The magnetic order is undecided, since the lowest states are too close to rank with confidence.", "The magnetic order is in doubt, since the runs that ranked the orders may have filled the orbitals differently.", "The band gap is indirect, from the zone-boundary point k = (0.5, 0.5, 0) to Γ. Both edges of the gap belong to the majority spin. The least direct gap within one spin lies at Γ. Here k is in the reciprocal axes of the conventional cell."]}, "run_times": {"relaxation_and_ground_state": ["The learned potential PET-MAD, first guess at the structure, which DFT may not use (18 atoms): 11 s on 4 vCPUs (Intel Xeon).", "r²SCAN+rVV10 single point, 2 runs (18 atoms, 24 k-points, spin-polarised): 90 s (light settings) and 11 min on 4 vCPUs (Intel Xeon).", "r²SCAN+rVV10 single point, 11 runs (spin-polarised): from 73 s (36 atoms, 24 k-points, light settings) to 7.5 min (18 atoms, 160 k-points) on 16 vCPUs (Intel Xeon), summing to 42 min.", "r²SCAN+rVV10 single point, 2 runs (72 atoms, 24 k-points, spin-polarised): 48 to 89 min each on 32 vCPUs (Intel Xeon).", "r²SCAN+rVV10 relaxation (18 atoms, 81 k-points, spin-polarised, 10 steps): 8.2 min on 16 vCPUs (Intel Xeon).", "r²SCAN+rVV10 relaxation (72 atoms, 12 k-points, spin-polarised, 2 steps): 46 min on 32 vCPUs (Intel Xeon).", "r²SCAN+rVV10 single point (18 atoms, 24 k-points, light settings): 21 s on 4 vCPUs (Intel Xeon).", "r²SCAN+rVV10 single point, 3 runs (spin-polarised): from 96 s (36 atoms, 48 k-points) to 9.2 min (72 atoms, 24 k-points) on 16 vCPUs (Intel Xeon), summing to 15 min.", "r²SCAN+rVV10 relaxation (72 atoms, 12 k-points, spin-polarised, 2 steps): 2.2 min on 16 vCPUs (Intel Xeon).", "r²SCAN+rVV10 single point with band energies, 2 runs (18 atoms, 120 k-points, spin-polarised): 5.0 min (bands at 87 k-points) and 5.9 min (bands at 11 k-points) on 16 vCPUs (Intel Xeon).", "Together these used 119 vCPU-hours."]}}